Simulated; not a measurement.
{"formula": "CoRh3As4", "space_group": "Pm", "property": "band gap", "method": {"name": "HSE06, without phonons or spin–orbit coupling", "program": "dft", "known_error": "In our tests HSE06 closed several narrow gaps, of up to 0.3 eV, and an optical one of 0.75 eV. A zero can also be false where the real crystal has a lower symmetry."}, "notes": ["The run keeps the crystal's symmetry, so it could miss a gap that needs orbitals or charges to order.", "The remaining notes are on the crystal's structure and ground state.", "r²SCAN puts the magnetic metals Cr, Fe and Co too low in energy beside many of their compounds, so one that has been made can seem unstable, most of all where that element is among its competing phases.", "r²SCAN can give a metal moments that are too large, or that the real one lacks, and can choose the wrong order."], "structure": {"cell": {"a": 5.527, "b": 3.605, "c": 6.08, "beta": 89.93}, "sites": [["Co", "1a", 0, 0, 0], ["Rh", "1a", 0.5002, 0, 0.0898], ["Rh", "1b", 0.001, 0.5, 0.5998], ["Rh", "1b", 0.4989, 0.5, 0.4911], ["As", "1a", 0.2972, 0, 0.7152], ["As", "1a", 0.8098, 0, 0.3744], ["As", "1b", 0.1892, 0.5, 0.2006], ["As", "1b", 0.7094, 0.5, 0.8862]], "relaxed_in": "r²SCAN", "starting_structure": "a calculated one from the Open Quantum Materials Database"}, "values": {"band_gap_eV": 0.0}, "ground_state": {"method": "r²SCAN", "program": "dft", "energy_above_hull_meV_per_atom": 57, "band_gap_eV": 0.0, "magnetic_order": "ferromagnetic"}, "notes_on_the_results": {"notes": ["Neither spin has a gap at the Fermi level in HSE06."]}, "run_times": {"this_property": ["HSE06 single point with band energies (8 atoms, 128 k-points, bands at 9 k-points, spin-polarised): 75 s on 16 vCPUs (AMD EPYC).", "HSE06 single point (8 atoms, 128 k-points, spin-polarised): 55 s on 16 vCPUs (AMD EPYC).", "Together these used 35 vCPU-minutes."]}}